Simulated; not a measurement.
{"formula": "C26H24Br2CuN4O8", "space_group": "P-1", "property": "electric field gradients and quadrupole couplings", "method": {"name": "r²SCAN+rVV10", "program": "dft", "known_error": "In our tests on 74 crystals, none a known magnet or with a U, 83 quadrupole couplings lay typically 10% from the measured ones, but small ones can be far off, and in four salts with nearly degenerate d orbitals Fe's Mössbauer splittings were mostly 1.6 to 3 times too large."}, "notes": ["The gradients are for atoms at rest. Vzz is the tensor's principal value of largest size. A coupling is the size of eQVzz/h, for the isotope's tabulated quadrupole moment Q (Stone, IAEA, INDC(NDS)-0833, 2021). A site's number counts its element's sites in the structure's order.", "The gradients are those of the magnetic state, whose order, uneven filling of the orbitals or slight distortion can give a site a gradient or an asymmetry that the structure's symmetry forbids. Where it makes a site's atoms differ, the largest is given. An NQR line leaves out the hyperfine field of that order, which would split it.", "Our tests had no ²H, and no ¹⁴N in a molecule. Where water or a CH₃, NH₃ or NH₄ group turns, a measured coupling is an average, and can be far smaller.", "The remaining notes are on the crystal's structure and ground state.", "r²SCAN binds monovalent Cu in oxides too weakly against divalent Cu and the metal, by about 0.1 eV for each Cu atom in our test against measurement. So it makes Cu₂O unstable against CuO and Cu, though the real one is stable.", "Without a U, the gap in r²SCAN+rVV10 of a compound with moments on an open d shell can be several times too narrow.", "r²SCAN+rVV10 can choose the wrong magnetic order, or give one to a crystal that really has none."], "caution": "Some of these results are doubtful; see the notes after them.", "structure": {"cell": {"a": 7.688, "b": 9.533, "c": 9.8, "alpha": 75.01, "beta": 74.37, "gamma": 84.12}, "sites": [["N", "2i", 0.0005, 0.0818, 0.7925], ["N", "2i", 0.3391, 0.8528, 0.5671], ["H", "2i", 0.0101, 0.7573, 0.6081], ["H", "2i", 0.0654, 0.4978, 0.8067], ["H", "2i", 0.1285, 0.6387, 0.2765], ["H", "2i", 0.256, 0.2725, 0.4774], ["H", "2i", 0.2536, 0.164, 0.7402], ["H", "2i", 0.2542, 0.9927, 0.1704], ["H", "2i", 0.2444, 0.7932, 0.6493], ["H", "2i", 0.2629, 0.8381, 0.9053], ["H", "2i", 0.405, 0.9571, 0.854], ["H", "2i", 0.3916, 0.2278, 0.0558], ["H", "2i", 0.436, 0.8944, 0.5979], ["H", "2i", 0.4161, 0.6389, 0.8571], ["Cu", "1a", 0, 0, 0], ["C", "2i", 0.0093, 0.8027, 0.4949], ["C", "2i", 0.0294, 0.263, 0.0869], ["C", "2i", 0.0769, 0.4721, 0.1818], ["C", "2i", 0.1408, 0.1547, 0.697], ["C", "2i", 0.1404, 0.2145, 0.5522], ["C", "2i", 0.144, 0.9346, 0.2521], ["C", "2i", 0.1502, 0.3549, 0.1213], ["C", "2i", 0.1547, 0.8789, 0.3955], ["C", "2i", 0.1842, 0.5482, 0.2292], ["C", "2i", 0.3194, 0.9114, 0.4331], ["C", "2i", 0.3332, 0.3165, 0.1055], ["C", "2i", 0.3645, 0.5041, 0.217], ["C", "2i", 0.4417, 0.3902, 0.1545], ["O", "2i", 0.1042, 0.1817, 0.0015], ["O", "2i", 0.1363, 0.7328, 0.851], ["O", "2i", 0.3133, 0.9105, 0.9384], ["O", "2i", 0.4318, 0.9945, 0.3397], ["Br", "2i", 0.4896, 0.3983, 0.7106]], "relaxed_in": "r²SCAN+rVV10", "starting_structure": "a measured one from the Crystallography Open Database"}, "values": {"sites": {"N1": {"Vzz_1e21_V_per_m2": -6.27, "asymmetry": 0.18, "isotope": "14N", "quadrupole_coupling_size_MHz": 3.1, "highest_NQR_line_MHz": 2.46}, "N2": {"Vzz_1e21_V_per_m2": -5.58, "asymmetry": 0.39, "isotope": "14N", "quadrupole_coupling_size_MHz": 2.76, "highest_NQR_line_MHz": 2.34}, "H1": {"Vzz_1e21_V_per_m2": 2.8, "asymmetry": 0.06, "isotope": "2H", "quadrupole_coupling_size_MHz": 0.194, "highest_NQR_line_MHz": 0.148}, "H2": {"Vzz_1e21_V_per_m2": 2.82, "asymmetry": 0.04, "isotope": "2H", "quadrupole_coupling_size_MHz": 0.195, "highest_NQR_line_MHz": 0.148}, "H3": {"Vzz_1e21_V_per_m2": 2.96, "asymmetry": 0.07, "isotope": "2H", "quadrupole_coupling_size_MHz": 0.204, "highest_NQR_line_MHz": 0.157}, "H4": {"Vzz_1e21_V_per_m2": 2.85, "asymmetry": 0.06, "isotope": "2H", "quadrupole_coupling_size_MHz": 0.197, "highest_NQR_line_MHz": 0.15}, "H5": {"Vzz_1e21_V_per_m2": 2.79, "asymmetry": 0.08, "isotope": "2H", "quadrupole_coupling_size_MHz": 0.193, "highest_NQR_line_MHz": 0.148}, "H6": {"Vzz_1e21_V_per_m2": 2.8, "asymmetry": 0.06, "isotope": "2H", "quadrupole_coupling_size_MHz": 0.193, "highest_NQR_line_MHz": 0.148}, "H7": {"Vzz_1e21_V_per_m2": 3.25, "asymmetry": 0.17, "isotope": "2H", "quadrupole_coupling_size_MHz": 0.224, "highest_NQR_line_MHz": 0.178}, "H8": {"Vzz_1e21_V_per_m2": 3.23, "asymmetry": 0.14, "isotope": "2H", "quadrupole_coupling_size_MHz": 0.223, "highest_NQR_line_MHz": 0.175}, "H9": {"Vzz_1e21_V_per_m2": 3.99, "asymmetry": 0.1, "isotope": "2H", "quadrupole_coupling_size_MHz": 0.276, "highest_NQR_line_MHz": 0.214}, "H10": {"Vzz_1e21_V_per_m2": 2.82, "asymmetry": 0.03, "isotope": "2H", "quadrupole_coupling_size_MHz": 0.195, "highest_NQR_line_MHz": 0.148}, "H11": {"Vzz_1e21_V_per_m2": 2.99, "asymmetry": 0.18, "isotope": "2H", "quadrupole_coupling_size_MHz": 0.207, "highest_NQR_line_MHz": 0.164}, "H12": {"Vzz_1e21_V_per_m2": 2.77, "asymmetry": 0.07, "isotope": "2H", "quadrupole_coupling_size_MHz": 0.191, "highest_NQR_line_MHz": 0.147}, "Cu": {"Vzz_1e21_V_per_m2": -13.5, "asymmetry": 0.07, "Vzz_axis": "at 89° to its shortest bond (to N)", "isotope": "63Cu", "quadrupole_coupling_size_MHz": 72.1, "highest_NQR_line_MHz": 36.1}, "C1": {"Vzz_1e21_V_per_m2": 3.99, "asymmetry": 0.04}, "C2": {"Vzz_1e21_V_per_m2": 3.66, "asymmetry": 0.39}, "C3": {"Vzz_1e21_V_per_m2": 3.23, "asymmetry": 0.02}, "C4": {"Vzz_1e21_V_per_m2": 3.36, "asymmetry": 0.82}, "C5": {"Vzz_1e21_V_per_m2": 2.98, "asymmetry": 0.02}, "C6": {"Vzz_1e21_V_per_m2": 3.62, "asymmetry": 0.8}, "C7": {"Vzz_1e21_V_per_m2": 2.31, "asymmetry": 0.47}, "C8": {"Vzz_1e21_V_per_m2": 2.37, "asymmetry": 0.43}, "C9": {"Vzz_1e21_V_per_m2": 2.49, "asymmetry": 0.25}, "C10": {"Vzz_1e21_V_per_m2": 3.56, "asymmetry": 0.23}, "C11": {"Vzz_1e21_V_per_m2": 3.55, "asymmetry": 0.12}, "C12": {"Vzz_1e21_V_per_m2": -3.71, "asymmetry": 0.56}, "C13": {"Vzz_1e21_V_per_m2": 2.74, "asymmetry": 0.31}, "O1": {"Vzz_1e21_V_per_m2": 10.4, "asymmetry": 0.99, "isotope": "17O", "quadrupole_coupling_size_MHz": 6.41, "highest_NQR_line_MHz": 1.7}, "O2": {"Vzz_1e21_V_per_m2": -12.8, "asymmetry": 0.52, "isotope": "17O", "quadrupole_coupling_size_MHz": 7.9, "highest_NQR_line_MHz": 2.26}, "O3": {"Vzz_1e21_V_per_m2": -13.1, "asymmetry": 0.91, "isotope": "17O", "quadrupole_coupling_size_MHz": 8.13, "highest_NQR_line_MHz": 2.18}, "O4": {"Vzz_1e21_V_per_m2": -14.1, "asymmetry": 0.49, "isotope": "17O", "quadrupole_coupling_size_MHz": 8.73, "highest_NQR_line_MHz": 2.51}, "Br": {"Vzz_1e21_V_per_m2": 73.2, "asymmetry": 0.09, "isotope": "79Br", "quadrupole_coupling_size_MHz": 546, "highest_NQR_line_MHz": 274}}}, "ground_state": {"method": "r²SCAN+rVV10", "program": "dft", "energy_above_hull_meV_per_atom": 226, "magnetic_order": "ferromagnetic", "kind_of_order_is_decided_in_this_method": false}, "notes_on_the_results": {"notes": ["By Löwdin's projections, Cu's d orbitals hold 9.30 electrons, and dxy + dx²−y² − (dxz + dyz)/2 − dz² is −0.60, with z along the axis of Vzz. These counts move charge from anions to cations, so they compare only between sites with like neighbours, and to about 0.03 electron. A positive imbalance makes Vzz more positive, but uneven p orbitals, which aren't counted, often outweigh it.", "Where the asymmetry is near 1, Vzz's sign and axis say little.", "The remaining notes are on the crystal's structure and ground state.", "The magnetic order is undecided, since the lowest states are too close to rank with confidence. The spins lie 7.7 Å or more apart and hardly couple, so they would be paramagnetic at all but the lowest temperatures."]}, "run_times": {"this_property": ["r²SCAN+rVV10 single point with electric field gradients (65 atoms, 72 k-points, spin-polarised): 2.1 min on 16 vCPUs (Intel Xeon).", "r²SCAN+rVV10 single point (65 atoms, 72 k-points, spin-polarised): 3.2 min on 16 vCPUs (Intel Xeon).", "Together these used 86 vCPU-minutes."]}}